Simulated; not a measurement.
{"formula": "LiPa4O10", "space_group": "I4/m", "property": "magnetic ground state among collinear orders", "method": {"name": "r²SCAN", "program": "dft", "known_error": "On compounds of Ce, Yb and the actinides in our tests, it told rightly whether a magnet has a net moment or is an antiferromagnet in 29 of 41, and gave moments to 30 of 43 that have no magnetic order. Its competing phases and elements may have used any of our builds. Put on one zero, their energies agreed within 0.13 meV per atom in nine of ten, but about one magnetic run in fifty ended in another state."}, "notes": ["The moments are spins alone, and a site's is that within a sphere whose radius is about 0.4 of its atom's shortest bond.", "The values with spin–orbit coupling rest on a further run, with no atom moved and the spins started along c. All the others leave it out.", "The polarisation is averaged over about 0.1 eV.", "Few compounds of Pa have been made, so a missing competing phase is likelier than usual.", "r²SCAN can give a metal moments that are too large, or that the real one lacks, and can choose the wrong order."], "caution": "Some of these results are doubtful; see the notes after them.", "structure": {"cell": {"a": 8.481, "c": 5.367}, "sites": [["Li", "2a", 0, 0, 0], ["Pa", "8h", 0.2052, 0.3971, 0], ["O", "4d", 0, 0.5, 0.25], ["O", "16i", 0.1019, 0.2091, 0.259]], "relaxed_in": "r²SCAN", "starting_structure": "a calculated one from the Alexandria database"}, "values": {"magnetic_order": "ferromagnetic", "kind_of_order_is_decided_in_this_method": true, "net_moment_μB_per_formula_unit": 1.0, "magnetisation_T": 0.06, "site_moments_μB": {"Pa": 0.2}, "spin_polarisation_at_fermi_level_percent": 88, "whole_band_gap_of_the_insulating_spin_eV": 3.55, "with_spin_orbit": {"sizes_of_spin_moments_μB": {"Pa": 0.1}, "net_spin_moment_μB_per_formula_unit": 0.49}, "without_it_on_the_same_k_points": {"sizes_of_spin_moments_μB": {"Pa": 0.2}, "net_spin_moment_μB_per_formula_unit": 1.0}, "list_of_orders": [{"order": "parallel spins", "energy_meV_per_magnetic_atom": 0}, {"order": "no moments", "energy_meV_per_magnetic_atom": 8.6}]}, "ground_state": {"method": "r²SCAN", "program": "dft", "energy_above_hull_meV_per_atom": 0}, "notes_on_the_results": {"notes": ["By their coarse meshes of k-points, the list's energies can be several meV off.", "This is the lowest state found from seven collinear starts. The list's distances and energies, per Pa, are from rougher runs with fewer k-points, on the structure relaxed from parallel spins. With the two compared states relaxed and with the full k-points, the best other state lies 8.4 meV per Pa higher.", "The ground state's Fermi level lies about 0.2 eV above a gap of about 3.3 eV, with 1 electron between them for every 15 atoms. It is a half-metal, with its gap in the minority spin. The polarisation's average reaches an edge of that gap, so the polarisation isn't a half-metal's 100% in the other spin, and the crystal may only be near one. r²SCAN puts the filled 5f levels of protactinium too high and the empty ones too low, which can close a gap, and then makes its magnetic order and spin polarisation unreliable. Such salts are usually insulators, so the real crystal may well have a gap.", "Spin–orbit coupling takes the ground state's density of states at the Fermi level from 0.41 to 0.71 per eV per atom. So large a change may come from a sharp peak, and is then unreliable."]}}